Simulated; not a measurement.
{"formula": "NbPd2", "space_group": "Immm", "property": "dilute substitutional solute", "of": {"solute": "Se"}, "method": {"name": "r²SCAN supercell, relaxed in a fixed cell and corrected for its strain", "program": "dft", "known_error": "In pure non-magnetic metals, plain r²SCAN missed 22 measured heats of solution by 0.13 eV on average and up to 0.5, 32 changes of volume by 0.6 Å³ and up to 3.8, with transition metals' the worst, and 18 bindings with a vacancy by 0.07 eV and up to 0.2, and all three heats at saturation were 0.3 to 0.7 eV too high; no compound was checked."}, "notes": ["One atom of Se took the place of one of Pd or Nb in a supercell of 48 atoms that repeats every 9.7 Å, and the atoms were relaxed in the fixed cell. Each of two unlike sites was calculated."], "structure": {"cell": {"a": 2.827, "b": 3.93, "c": 8.41}, "sites": [["Nb", "2a", 0, 0, 0], ["Pd", "4i", 0, 0, 0.3336]], "relaxed_in": "r²SCAN", "starting_structure": "a calculated one from the Materials Project"}, "values": {"replaces": "Pd", "heat_of_solution_from_its_element_eV": 0.07, "chemical_potential_of_the_replaced_atom_for_that_heat_from_its_element_eV": -0.63, "heat_of_solution_at_saturation_eV": 1.74, "change_of_volume_Å3_per_solute_atom": 2.8}, "ground_state": {"method": "r²SCAN", "program": "dft", "energy_above_hull_meV_per_atom": 0, "magnetic_order": "none"}, "notes_on_the_results": {"notes": ["Its heat of solution on Pd is 0.07 eV, counted from trigonal Se (space group P3_121). That is for the growth of the host that favours the solute most, with a chemical potential, counted from the element at 0 K, of −0.63 eV for Pd, in equilibrium with solid Nb₂Pd from the Materials Project. The heat would be 0.99 eV on Nb, in the growth that favours each. So those differences needn't be site preferences. The Se prefers the site of Pd to that of Nb by 1.27 eV where the host is grown poorest in Pd, and the site of Pd to that of Nb by 0.75 eV where it is poorest in Nb. At saturation the heat on Pd is 1.74 eV, with chemical potentials, counted from the elements at 0 K, of −1.50 eV for Se and −0.46 eV for Pd, in equilibrium with solid NbPd₃ from the Materials Project and solid Nb₃Se₄ from the Materials Project. The higher the heat at saturation, the less dissolves.", "With the Se on Pd, relaxing moves the nearest atoms: 5 Nb by 0.03 Å outwards on average; 7 Pd by 0.04 Å outwards on average. The Se ends 0.06 Å off the site, and as nearest neighbours has 5 Nb at 2.80 to 2.87 Å and 7 Pd at 2.82 to 2.87 Å. By the cell's stress and the host's bulk modulus, each atom of Se would swell the crystal by 2.8 Å³, or 18% of a mean atom's volume. This state has no moments, and no run started with one on the solute.", "On Nb the Se would change the volume by +1.0 Å³, and has 2 Nb at 2.80 Å and 10 Pd at 2.82 Å.", "No site between the atoms was calculated. Each cell was relaxed again after the Se had been pushed 0.3 Å off its place, so that no symmetry could hold it. That gained no more than 0.02 eV. A lower form may still have been missed. Zero-point motion and the entropy of vibrations are left out."]}, "run_times": {"this_property": ["Choice of a supercell: 3 s on 16 vCPUs (AMD EPYC).", "r²SCAN single point (3 atoms, 3,072 k-points): 14 s on 16 vCPUs (AMD EPYC).", "r²SCAN single point, 6 runs: from 19 s (3 atoms, 3,072 k-points) to 1.9 min (48 atoms, 192 k-points) on 16 vCPUs (Intel Xeon), summing to 6.1 min.", "r²SCAN relaxation in a fixed cell, 6 runs (48 atoms, 3×3×3 k-mesh): from 29 s (5 steps) to 3.5 min (9 steps) on 16 vCPUs (Intel Xeon), summing to 8.6 min.", "Together these used 4.0 vCPU-hours.", "Its runs, timed or not, include those on the perfect crystal, but not any shared ones behind its elements' energies and its competing phases."]}}